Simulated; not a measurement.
{"formula": "EuHf(PO4)2", "space_group": "C2/m", "property": "relaxed structure and formation energy", "method": {"name": "r²SCAN", "program": "dft", "known_error": "On oxides and halides in our tests, it missed measured formation enthalpies by 0.07 eV per atom and volumes by 1% on average. Its competing phases and elements may have used any of our builds. Put on one zero, their energies agreed within 0.13 meV per atom in nine of ten, but about one magnetic run in fifty ended in another state."}, "notes": ["A learned potential took the relaxation's first steps, and DFT finished it. No distortion of lower symmetry was looked for, except any that an order of spins or orbitals brings, so the crystal may be unstable against one.", "The values with spin–orbit coupling rest on a further run, with no atom moved and the spins started along c. All the others leave it out.", "The hull is built from a list of measured and predicted phases of these elements, in the same method. Most of those were relaxed by a learned potential and then loosely by DFT, which in a few left the potential's cell as it was.", "In our tests the cohesive energies of 22 transition metals missed by 0.4 eV per atom on average, and a compound carries its elements' errors in proportion.", "A label such as O1 counts that element's sites, in the structure's order.", "r²SCAN can make the volume of a compound of divalent Eu 5% too small.", "With spin–orbit coupling a gap in r²SCAN is usually too narrow, so it needn't be nearer the real one than the gap without.", "r²SCAN can choose the wrong magnetic order, or give one to a crystal that really has none."], "caution": "Some of these results are doubtful; see the notes after them.", "structure": {"cell": {"a": 8.321, "b": 5.324, "c": 7.497, "beta": 92.39}, "sites": [["Eu", "2a", 0, 0, 0], ["Hf", "2c", 0, 0, 0.5], ["P", "4i", 0.3635, 0, 0.7287], ["O", "4i", 0.2357, 0, 0.5755], ["O", "4i", 0.2987, 0, 0.913], ["O", "8j", 0.0306, 0.2627, 0.2971]], "relaxed_in": "r²SCAN", "before_relaxation": {"source": "a calculated one, made by putting other elements into a structure from the Materials Project or the Crystallography Open Database and relaxing it with the learned potential PET-OMat", "space_group": "C2/m", "cell": {"a": 8.467, "b": 5.373, "c": 7.51, "beta": 91.79}, "sites": [["Eu", "2a", 0, 0, 0], ["Hf", "2c", 0, 0, 0.5], ["P", "4i", 0.3586, 0, 0.7282], ["O", "4i", 0.2312, 0, 0.5767], ["O", "4i", 0.294, 0, 0.9143], ["O", "8j", 0.0361, 0.2629, 0.2987]]}}, "values": {"formation_energy_eV_per_atom": -3.044, "energy_above_hull_meV_per_atom": 11, "cohesive_energy_eV_per_atom": 6.21, "band_gap_eV": 0.77, "gap_is_direct": true, "least_direct_gap_eV": 0.77, "density_g_per_cm3": 5.21, "volume_Å3_per_atom": 13.83, "magnetic_order": "ferromagnetic", "kind_of_order_is_decided_in_this_method": false, "net_moment_μB_per_formula_unit": 7.0, "formation_energy_with_spin_orbit_eV_per_atom": -3.042, "band_gap_with_spin_orbit_eV": 0.48, "dimensions_of_bonding": 3, "is_polar": false, "nearest_neighbours_Å": {"P–O": 1.5, "Hf–O": 2.02, "Eu–O": 2.6}, "neighbours": {"Eu": "10 O (2 at 2.60, 4 at 2.63 and 4 at 3.20 Å) [2 more O at 3.81 Å]", "Hf": "6 O (2 at 2.02 and 4 at 2.09 Å) [HfO₆ octahedron, angles 84 to 96°]", "P": "4 O (1 at 1.50, 1 at 1.53 and 2 at 1.56 Å)", "O1": "1 P at 1.53 Å and 1 Hf at 2.02 Å (P–O–Hf 148°)", "O2": "1 P at 1.50 Å and 3 Eu (1 at 2.60 and 2 at 3.20 Å)", "O3": "1 P at 1.56 Å, 1 Hf at 2.09 Å (P–O–Hf 136°) and 1 Eu at 2.63 Å"}, "shortest_distances_of_other_pairs_Å": {"Eu–P": 3.51, "Eu–Hf": 3.75}, "lowest_mixture_of_other_formulas": [{"formula": "Hf2O(PO4)2", "space_group": "C2/m", "share_of_atoms": 0.477, "formation_energy_eV_per_atom": -3.12, "structure_is_from": "the Materials Project"}, {"formula": "Eu5(PO4)4", "space_group": "P-1", "share_of_atoms": 0.417, "formation_energy_eV_per_atom": -3.07, "structure_is_by_analogy": true}, {"formula": "HfP2O7", "space_group": "P2_1/c", "share_of_atoms": 0.1, "formation_energy_eV_per_atom": -2.886, "structure_is_from": "the Materials Project"}, {"formula": "P", "share_of_atoms": 0.007}], "energy_above_that_mixture_meV_per_atom": 11}, "notes_on_the_results": {"notes": ["The lowest orders that were compared lie within 1 meV per magnetic atom of each other, so in this method the crystal would order only below about 10 K, if at all, unless other pairs of spins couple more strongly.", "Through its 10 O, Eu shares edges with 6 Eu, 2 Hf and 4 P, and corners with 2 P. Through its 6 O, Hf shares edges with 2 Eu, and corners with 6 P. Through its 4 O, P shares edges with 2 Eu, and corners with 1 Eu and 3 Hf.", "The formation energy is relative to distorted bcc Eu (antiferromagnetic in r²SCAN), hcp Hf, black P (measured enthalpies usually start from red P or else from white P, which lies higher) and O₂ molecules.", "Another structure of this formula, one built by analogy with a form of SrTiP₂O₈, in space group C2/c, lies 7 meV per atom below the crystal. That structure has a formation energy of −3.052 eV per atom and 13.8 Å³ per atom, and is listed with 24 atoms in its primitive cell. On its own mesh of k-points, that structure's gap is 1.0 eV in r²SCAN (a full calculation may find another magnetic order, and a gap that differs by about 1 eV).", "The relaxed crystal is itself among the listed phases, one built by analogy with a form of BaHfP₂O₈.", "Going by its formulas, the lowest mixture of competing phases holds more trivalent Eu than the crystal does. r²SCAN binds that ion too weakly, and so puts the crystal too low against that mixture.", "The magnetic order is undecided, since the lowest states are too close to rank with confidence.", "The band gap is direct, at the zone-boundary point k = (1, 0, 0). Both edges of the gap belong to the majority spin. The valence bands are as high at the zone-boundary point k = (0.5, 0.5, 0), to within 0.01 eV. r²SCAN puts europium's filled 4f states too high, so the real gap may be much wider than r²SCAN's. Here k is in the reciprocal axes of the conventional cell."]}, "run_times": {"relaxation_and_ground_state": ["r²SCAN single point, 7 runs (12 atoms, spin-polarised): from 7 s (90 k-points, light settings) to 21 s (128 k-points, light settings) on 4 vCPUs, summing to 93 s.", "r²SCAN single point, 8 runs (spin-polarised): from 6 s (24 atoms, 42 k-points, light settings) to 18 s (24 atoms, 120 k-points) on 16 vCPUs (AMD EPYC), summing to 75 s.", "r²SCAN relaxation (12 atoms, 120 k-points, spin-polarised, 6 steps): 34 s on 16 vCPUs (Intel Xeon).", "r²SCAN single point with band energies, 3 runs (12 atoms, 240 k-points, spin-polarised): from 10 s (bands at 52 k-points) to 20 s (bands at 22 k-points) on 16 vCPUs, summing to 45 s.", "r²SCAN single point with band energies (12 atoms, 75 k-points, bands at 13 k-points, spin-polarised): 25 s on 4 vCPUs (Intel Xeon).", "r²SCAN+SOC single point with band energies, 2 runs (12 atoms, 75 k-points): 17 s (with a search for the band edges over many further k-points) and 19 s (bands at 13 k-points) on 16 vCPUs (Intel Xeon).", "Together these used 59 vCPU-minutes."]}}